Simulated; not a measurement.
{"formula": "CaGe2VO7", "space_group": "C2", "property": "surface energy and band edges", "of": {"face": "(1 1 0)", "terminations": ["half a plane of O, with O at 0.83 Å and O at 1.08 Å beneath it as cut", "half a plane of O, with O at 0.32 Å and Ca at 0.88 Å beneath it as cut"]}, "method": {"name": "r²SCAN+U (U = 1 eV on V) on a slab", "program": "dft"}, "notes": ["The cut leaves half of one plane on each side, and a face that ends in a whole plane can have very different values.", "The cut breaks 9.8 Ca–O (2.25 to 2.64 Å), 5.9 V–O (1.85 to 2.04 Å) and 2.0 Ge–O (1.77 Å) bonds per nm², for the two new faces together.", "The slab's two sides differ, so its energy and stress are their means, and any pair of numbers is in the order of the terminations.", "In the slab, the orbitals that have a U started from the crystal's own filling. The free atoms were slightly shaken. The outer ions' other fillings weren't searched, and one may lie lower.", "The slab is bare and stoichiometric. A learned potential (PET-OMat) chose its cut and starting positions, from which r²SCAN+U relaxed it, with its middle held.", "The remaining notes are on the crystal's structure and ground state.", "r²SCAN+U can choose the wrong magnetic order, or give one to a crystal that really has none.", "A U can give moments to a compound with one d electron that really has none, as it does the metal SrVO₃, and VO₂, whose ions really pair."], "caution": "Some of these results are doubtful; see the notes after them.", "values": {"mean_surface_energy_J_per_m2": null, "ionisation_energy_eV": null, "electron_affinity_eV": null}, "structure": {"cell": {"a": 6.785, "b": 8.43, "c": 4.732, "beta": 99.27}, "sites": [["Ca", "2a", 0, 0, 0], ["Ge", "4c", 0.2238, 0.274, 0.4265], ["V", "2a", 0, 0.5997, 0], ["O", "2b", 0, 0.1833, 0.5], ["O", "4c", 0.1105, 0.7839, 0.257], ["O", "4c", 0.177, 0.4488, 0.2334], ["O", "4c", 0.2104, 0.6221, 0.7995]], "relaxed_in": "r²SCAN+U (U = 1 eV on V)", "starting_structure": "a calculated one from the Alexandria database", "slab": {"atoms": 44, "thickness_A": 10.5, "surface_cell": {"a": 6.82, "b": 7.54, "gamma": 97.7}}}, "ground_state": {"method": "r²SCAN+U", "program": "dft", "energy_above_hull_meV_per_atom": 63, "magnetic_order": "ferromagnetic"}, "notes_on_the_results": {"notes": ["The slab, or the cell that it's set against, may not have kept the crystal's state of spins and orbitals, since the slab has under a quarter of that cell's gap. So its figures are unreliable, and none is given as a value."], "on_the_method": {"known_error": "None applies, since it gives no value."}}, "run_times": {"this_property": ["The learned potential PET-OMat, first guess at the structure, which DFT may not use (11 atoms): 10 s on 4 vCPUs (AMD EPYC).", "The learned potential PET-OMat, screening and relaxations of candidate slabs, 5 runs (at most 96 atoms): from 1.8 min (1 face) to 12 min (13 faces) on 16 vCPUs, summing to 21 min.", "r²SCAN+U single point, 29 runs (spin-polarised): from 16 s (22 atoms, 45 k-points) to 35 min (110 atoms, 50 k-points, cell with vacuum) on 16 vCPUs, summing to 2.5 h.", "r²SCAN+U single point, 4 runs (11 atoms, spin-polarised): from 21 s (90 k-points) to 41 s (96 k-points) on 4 vCPUs, summing to 1.9 min.", "r²SCAN+U single point (55 atoms, 80 k-points, spin-polarised, cell with vacuum): 25 min on 32 vCPUs (Intel Xeon).", "r²SCAN+U relaxation in a fixed cell, 7 runs (spin-polarised): from 21 s (22 atoms, 45 k-points, 6 steps) to 6.0 min (44 atoms, 30 k-points, cell with vacuum, 6 steps) on 16 vCPUs, summing to 14 min.", "r²SCAN+U single point with band energies (55 atoms, 16 k-points, bands at 38 k-points, spin-polarised, cell with vacuum): 2.3 min on 16 vCPUs (AMD EPYC).", "r²SCAN+U single point with band energies (11 atoms, 54 k-points, bands at 1 k-point, spin-polarised): 15 s on 4 vCPUs (AMD EPYC).", "HSE06 single point with band energies (11 atoms, 54 k-points, bands at 6 k-points, spin-polarised): 32 s on 16 vCPUs (AMD EPYC).", "HSE06 single point (33 atoms, 9 k-points, spin-polarised, cell with vacuum): 9.7 min on 16 vCPUs (AMD EPYC).", "Together these used 67 vCPU-hours.", "These runs were for 8 cuts of its faces together."]}}